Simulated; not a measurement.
{"formula": "NaMn2O4", "space_group": "Pnma", "property": "magnetic ordering temperature, exchange couplings and magnons", "method": {"name": "r²SCAN+U (U = 1.7 eV on Mn) fit to collinear orders' energies, with a classical Monte Carlo", "program": "The DFT code and UppASD 6.0.2", "known_error": "On oxides and fluorides with a U it was mostly too low, and came within a quarter of the measured ordering temperature for 7 of 9 in our first test but only 1 of 11 in a second, where it gave 0.1 to 2 times the measured one, and it was far too high for a ferromagnetic iodide."}, "notes": ["These values belong to the calculated collinear order, which may well not be the real one, and another order would have others.", "The couplings are from the energies of collinear orders, with the relaxed crystal held. 34 runs were made, in cells of up to 56 atoms. The k-meshes have 32 to 72 points.", "The model leaves out anisotropy, which can hold a collinear order against a small gain.", "The Curie–Weiss temperature is much rougher than an ordering temperature, and can have the wrong sign where couplings compete.", "A coupling's neighbours are the number of such pairs that an atom of its first site has, on average.", "With a U the couplings and magnons may still be too strong. Classical spins order too low, which can hide that in the temperature.", "An element's sites are numbered as they come in the structure.", "The remaining notes are on the crystal's structure and ground state.", "The measured crystal that matches it was made under high pressure, and may be only metastable at normal pressure.", "In our tests on oxides, the gap in r²SCAN with a U missed measured ones by 0.5 eV on average, and was about as often too wide as too narrow.", "r²SCAN+U can choose the wrong magnetic order, or give one to a crystal that really has none."], "caution": "Some of these results are doubtful; see the notes after them.", "structure": {"cell": {"a": 8.866, "b": 2.86, "c": 11.188}, "sites": [["Na", "4c", 0.2491, 0.25, 0.1646], ["Mn", "4c", 0.0717, 0.25, 0.3897], ["Mn", "4c", 0.0807, 0.25, 0.9045], ["O", "4c", 0.0675, 0.25, 0.5862], ["O", "4c", 0.286, 0.25, 0.8489], ["O", "4c", 0.3834, 0.25, 0.5196], ["O", "4c", 0.4739, 0.25, 0.3044]], "relaxed_in": "r²SCAN+U (U = 1.7 eV on Mn)", "starting_structure": "a measured one from the Crystallography Open Database"}, "values": {"curie_temperature_K": null, "mean_field_temperature_K": null, "curie_weiss_temperature_K": 56, "model_keeps_the_order": false, "magnon_bandwidth_meV": null, "mean_spins_with_what_they_induce_μB": {"Mn1": 4.0, "Mn2": 3.0}, "chief_couplings": [{"pair": "Mn1–Mn1", "distance_Å": 2.86, "neighbours": 2, "J_meV": -11.3}, {"pair": "Mn1–Mn1", "distance_Å": 3.12, "neighbours": 2, "J_meV": -2.2}, {"pair": "Mn1–Mn1", "distance_Å": 6.13, "neighbours": 4, "J_meV": 0.16}, {"pair": "Mn2–Mn2", "distance_Å": 2.86, "neighbours": 2, "J_meV": 9.7}, {"pair": "Mn2–Mn2", "distance_Å": 2.94, "neighbours": 2, "J_meV": 4.3}, {"pair": "Mn1–Mn2", "distance_Å": 3.4, "neighbours": 2, "J_meV": 1.0}, {"pair": "Mn1–Mn2", "distance_Å": 3.83, "neighbours": 2, "J_meV": 7.4}, {"pair": "Mn1–Mn2", "distance_Å": 4.92, "neighbours": 1, "J_meV": 1.1}, {"pair": "Mn1–Mn2", "distance_Å": 5.76, "neighbours": 1, "J_meV": 0.47}, {"pair": "Mn1–Mn2", "distance_Å": 5.82, "neighbours": 2, "J_meV": 0.37}, {"pair": "Mn1–Mn2", "distance_Å": 6.43, "neighbours": 2, "J_meV": 1.4}]}, "ground_state": {"method": "r²SCAN+U", "program": "dft", "energy_above_hull_meV_per_atom": 0, "magnetic_order": "ferromagnetic"}, "notes_on_the_results": {"notes": ["They are fitted to E = −Σ J e·e over pairs of unit vectors, so a positive J favours parallel spins. There are 21 couplings, out to 6.6 Å, which take in those of longer bonds. Of the couplings, 10 are too small to tell from none, and taken as none. The fit has no separate term for 6 bonds within that reach, the shortest at 5.00 Å, so their couplings are either missing or taken in by others. The model lacks a coupling between spins two steps apart along a row of neighbours, at 5.7 Å, which no order in a merely doubled cell can show. The fit misses the energies by 0.26 meV per spin, where those energies span 23 meV per spin. So large a misfit could hide weak couplings that matter, so the results are rough. One of the orders lies 1.2 meV per spin below the calculated order.", "All of one atom's couplings add up to: Mn1 −4.14, Mn2 +50.1 meV.", "Cooled in UppASD, the model ends in a spiral or canted state, 3.8 meV per spin below this order. That gain is 24.8% of the cooled state's energy. In that state the Mn1–Mn1 pairs at 2.86 Å that are parallel in this order have a mean cosine of −0.60, and the Mn1–Mn2 pairs at 3.83 Å that are parallel in this order have a mean cosine of +0.45.", "In a classical Monte Carlo (UppASD) the cooled state orders at 74 K, against 139 K in mean field. Since that state isn't the collinear order that was calculated, neither of its temperatures is given as a value.", "With the same couplings, quantum spins that all had one S would have mean-field and Curie–Weiss temperatures (S + 1)/S times as large as these classical ones. But the model's moments differ in size, and if the real spins do too, no such factor holds."]}, "run_times": {"this_property": ["r²SCAN+U single point, 34 runs (spin-polarised): from 16 s (28 atoms, 72 k-points) to 71 s (56 atoms, 36 k-points) on 16 vCPUs (AMD EPYC), summing to 19 min.", "UppASD, classical Heisenberg Monte Carlo temperature scan with the model's ground state (8 spins and 64 couplings per cell, supercells of some thousands of spins): 38 s on 16 vCPUs (Intel Xeon).", "Together these used 5.3 vCPU-hours."]}}